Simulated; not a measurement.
{"formula": "LaNiCuGa2", "space_group": "P4/nmm", "property": "electric field gradients and quadrupole couplings", "method": {"name": "r²SCAN", "program": "our DFT code", "known_error": "In our tests on 74 crystals, 83 quadrupole couplings of various elements lay typically 10% from the measured ones, and within 25% four times in five, though small ones can be far off."}, "notes": ["The gradients are for atoms at rest. Vzz is the tensor's principal value of largest size. A coupling is the size of eQVzz/h, for the isotope's tabulated quadrupole moment Q (Stone, IAEA, INDC(NDS)-0833, 2021). A site's number counts its element's sites in the structure's order.", "The gradient at Ni is less sure than the known error says. In our repeats of gradients over 0.3 × 10²¹ V/m² that passed our other checks, our DFT code's and VASP's sizes differed by over a quarter at 17 of 48 sites of Ni and 12 of 44 of Ir, against 4% of all others."], "caution": "Some of these results are doubtful; see the notes after them.", "values": {"sites": {"La": {"Vzz_1e21_V_per_m2": 6.63, "asymmetry": 0.0, "isotope": "139La", "quadrupole_coupling_size_MHz": 33.0, "highest_NQR_line_MHz": 7.08}, "Ni": {"Vzz_1e21_V_per_m2": -0.93, "asymmetry": 0.0, "isotope": "61Ni", "quadrupole_coupling_size_MHz": 3.62, "highest_NQR_line_MHz": 1.81}, "Cu": {"Vzz_1e21_V_per_m2": 1.64, "asymmetry": 0.0, "Vzz_axis": "along c", "isotope": "63Cu", "quadrupole_coupling_size_MHz": 8.72, "highest_NQR_line_MHz": 4.36}, "Ga1": {"Vzz_1e21_V_per_m2": -1.8, "asymmetry": 0.0, "isotope": "69Ga", "quadrupole_coupling_size_MHz": 7.46, "highest_NQR_line_MHz": 3.73}, "Ga2": {"Vzz_1e21_V_per_m2": -0.75, "asymmetry": 0.0, "isotope": "69Ga", "quadrupole_coupling_size_MHz": 3.11, "highest_NQR_line_MHz": 1.56}}}, "structure": {"origin_choice": 2, "cell": {"a": 4.282, "c": 9.727}, "sites": [["La", "2c", 0.25, 0.25, 0.2506], ["Ni", "2c", 0.25, 0.25, 0.6244], ["Cu", "2a", 0.75, 0.25, 0], ["Ga", "2b", 0.75, 0.25, 0.5], ["Ga", "2c", 0.25, 0.25, 0.8703]], "relaxed_in": "r²SCAN", "starting_structure": "a calculated one from the Open Quantum Materials Database"}, "ground_state": {"method": "r²SCAN", "program": "our DFT code", "energy_above_hull_meV_per_atom": 17, "magnetic_order": "none"}, "notes_on_the_results": {"notes": ["By Löwdin's projections, Cu's d orbitals hold 9.70 electrons, and dxy + dx²−y² − (dxz + dyz)/2 − dz² is +0.01, with z along the axis of Vzz. These counts move charge from anions to cations, so they compare only between sites with like neighbours, and to about 0.03 electron. A positive imbalance makes Vzz more positive, but uneven p orbitals, which aren't counted, often outweigh it.", "At La, Ni, Ga1 and Ga2, a coarser mesh of k-points may change the gradient by up to a quarter, or by 0.04 × 10²¹ V/m² where it is small."]}, "run_times": {"this_property": ["Our DFT code, r²SCAN single point with electric field gradients (10 atoms, 2,250 k-points): 22 s on 16 vCPUs (AMD EPYC).", "Our DFT code, r²SCAN single point with electric field gradients (10 atoms, 1,024 k-points): 40 s on 4 vCPUs (AMD EPYC).", "Our DFT code, r²SCAN single point (10 atoms, 486 k-points): 35 s on 4 vCPUs (AMD EPYC).", "Together these used 11 vCPU-minutes."]}}